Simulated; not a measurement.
{"film": "amorphous In–Ga oxide (In:Ga = 2:1)", "defect": "an oxygen vacancy", "method": "Plane-wave PAW DFT in VASP 6.6.1, with the potentials In_d, Ga_d_GW, Zn, O and H, at 450 eV, in a periodic amorphous cell of about 72 metal atoms, made self-consistent at the one k-point (¼, ¼, ¼). Each run begins with a rough one in PBEsol, which in a charged cell gives a BRMIX warning, as it starts from neutral atoms. Every run is a single point at a structure that r²SCAN relaxed in our DFT code, in a cell that a learned potential had quenched. A defect's structure is a minimum from a search about one site. It needn't be the lowest there, nor its charge the stable one. The cell has one defect for about 100 O, and a uniform background cancels any charge. Its O are matched to the perfect film's by the least movement, which also names any vacant site, and a distance from the defect is from the nearest of that site and its H. r²SCAN and LAK are meta-GGAs, and HSE06 is a screened hybrid. A quadrupole coupling, as NMR sees it, is C_Q = eQV_zz/h, where V_zz is the largest principal value in size of the electric field gradient at the nucleus, with the atoms at rest and no spin. η is that tensor's asymmetry, from 0 to 1, and near 1 the sign of C_Q means little. Q is 2.85783 for ²H, −25.58 for ¹⁷O, 772 for ¹¹⁵In, 107 for ⁷¹Ga and 122 for ⁶⁷Zn, in mb (Pyykkö, Mol. Phys. 116, 1328, 2018), the last good to 8%. The cores are frozen, so their polarisation is left out. The atoms described are any H, any hydroxyl's O, the nearest metal to any H on metal and, where electrons are trapped, the nearby metal or pair of metals whose spheres gain most s electrons in r²SCAN. Beside an H, those must also match the metals that hold the electrons in our DFT code. If that leaves no O or no metal, the most changed one is added, which is that within 4 Å whose 1s level the defect moves most, up or down. In, Ga and Zn count as bonded to O within 2.65, 2.35 and 2.5 Å, and to H within 2.45, 2.2 and 2.25, and H to O within 1.3.", "film's_making": "The film is modelled by 8 cubic, periodic and stoichiometric cells of 180 atoms, with no surface and no hydrogen of their own. A learned potential cooled each from a melt, at 10 K/ps from 1,900 to 700 K, at no pressure. r²SCAN relaxed the cells to zero pressure, though a cube keeps a shear stress of about 1 GPa, and aged them: it put a vacancy (neutral, and +2) or a proton at each O, or a hydride beside each metal atom, relaxed, undid that and relaxed again, and kept any form that was over 0.04 eV lower with no O–O or metal–metal bond. A wider search can still find lower ones. A sputtered or ALD film isn't made so, and its structure may differ.", "known_errors": "Against PySCF's r²SCAN with all electrons in 11 small molecules, the gradients at In, Ga and Zn were on average 10 to 12% too small with the usual potentials, and 2 to 4% with semicore ones, which free the next s and p shells. With either they were about 4% too small at O, and 3% too large at H. In four cells of amorphous InGaZnO₄, semicore potentials raised In's by 10%, Ga's by 9% and Zn's by 4%. No value here is corrected for that. In five defects' cells with the usual potentials, a cutoff of 600 eV or four k-points moved an element's in r²SCAN by under 1% on average. No larger cell was tried, and no second code has repeated a film.", "lab_check": "Against seven measured couplings of Zn, Ga and O in crystalline oxides and hydroxides, r²SCAN's median miss was 20%, which misses our bar of 15%, LAK's 20% and HSE06's 18%. r²SCAN's were 20 to 26% too small at three Ga, 43% at the one Zn, and up to 17% too large at three O. With semicore potentials, which we tried afterwards, its median miss was 18%. We found none at In or H, or in a film.", "series": "Quadrupole couplings: oxygen vacancies in amorphous In–Ga oxide (In:Ga = 2:1)", "cell": {"name": "cell 6, site 115", "atoms_with_no_defect": "In48 Ga24 O108", "side_Å": 13.28, "film's_density_g/cm³": 6.44}, "charge": "0", "metals_about_the_vacant_site_in_the_perfect_film": "In3", "atoms_within_4_Å_of_the_defect_or_described_below,_by_their_numbers_in_this_cell,_xyz_in_Å": "the vacant site: 0.00 0.00 0.00; In 25: -1.34 -1.06 -0.30; In 46: 1.66 -1.11 -0.34; In 40: 0.01 0.12 2.24; O 112: -0.77 1.87 1.21; O 106: 1.32 -0.32 -2.33; O 75: 1.37 -1.46 1.86; O 104: -2.48 0.26 -1.62; In 19: 0.27 3.20 -0.14; O 72: 3.22 0.12 0.43; O 87: -3.05 -0.22 1.19; O 141: -0.79 -2.70 -1.70; O 85: -1.29 -1.96 2.30; In 17: -2.78 1.84 0.28; O 155: 2.07 2.42 -1.23; Ga 62: 2.14 1.26 -2.67; O 171: -1.72 3.24 -0.94; O 105: 1.57 0.94 3.35; Ga 58: 0.45 -3.16 2.24; O 89: 2.40 -2.87 -1.21; O 95: -1.50 0.71 3.58; O 103: 1.79 3.31 1.33; O 90: -3.01 -2.62 -0.21", "about_this_form": ["In r²SCAN this form's highest filled level lies 0.3 to 0.7 eV under the conduction edge. "], "nuclei": [{"nucleus": "¹⁷O of atom 90", "is": "the most changed O within 4 Å", "neighbours_(and_how_many_O_each_metal_has)": "Ga at 1.99 Å (4 O), In at 2.16 Å (5 O), In at 2.20 Å (5 O), In at 2.28 Å (4 O)", "from_the_defect_Å": 3.99, "in_the_perfect_film": "In at 2.06 Å (5 O), In at 2.11 Å (5 O), In at 2.15 Å (5 O)", "moved_from_there_Å": 0.25, "in_the_perfect_film_in_r²SCAN": {"C_Q_MHz": 3.73, "η": 0.39}, "C_Q_MHz": {"r²SCAN": -3.64, "LAK": -3.48, "HSE06": -3.73}, "η": {"r²SCAN": 0.58, "LAK": 0.56, "HSE06": 0.59}}, {"nucleus": "¹¹⁵In of atom 25", "is": "a metal with a share of the trapped electrons", "neighbours": "O at 2.19, 2.22, 2.28 and 2.42 Å; nearest metal Ga at 2.94 Å", "from_the_defect_Å": 1.74, "in_the_perfect_film": "O at 2.07, 2.12, 2.15, 2.15 and 2.25 Å; nearest metal Ga at 3.10 Å", "moved_from_there_Å": 0.37, "s_electrons_gained_in_r²SCAN": 0.15, "in_the_perfect_film_in_r²SCAN": {"C_Q_MHz": -175, "η": 0.93}, "C_Q_MHz": {"r²SCAN": -226, "LAK": -245, "HSE06": -243}, "η": {"r²SCAN": 0.72, "LAK": 0.65, "HSE06": 0.7}}, {"nucleus": "¹¹⁵In of atom 46", "is": "a metal with a share of the trapped electrons", "neighbours": "O at 2.10, 2.13, 2.17 and 2.24 Å; nearest metal In at 2.99 Å", "from_the_defect_Å": 2.02, "in_the_perfect_film": "O at 2.08, 2.10, 2.11, 2.17 and 2.26 Å; nearest metal In at 3.30 Å", "moved_from_there_Å": 0.1, "s_electrons_gained_in_r²SCAN": 0.05, "in_the_perfect_film_in_r²SCAN": {"C_Q_MHz": -177, "η": 0.99}, "C_Q_MHz": {"r²SCAN": -113, "LAK": -106, "HSE06": -118}, "η": {"r²SCAN": 0.73, "LAK": 0.92, "HSE06": 0.76}}], "other_atoms_within_4_Å": {"columns": "the atom (and its neighbours), its distance from the defect in Å, C_Q in MHz in the perfect film in r²SCAN, the same here in r²SCAN, LAK and HSE06, and η here in r²SCAN", "rows": ["In 40 (5 O, was 6 O) 2.24 245 -226 -222 -238 0.90", "O 112 (In4) 2.36 1.47 -1.65 -1.49 -1.68 0.86", "O 106 (In2Ga) 2.70 5.98 5.55 5.14 5.81 0.21", "O 75 (In3Ga) 2.73 -2.67 2.23 2.13 2.44 0.84", "O 104 (In2Ga2, was InGa2) 2.98 4.72 4.70 4.46 4.86 0.28", "In 19 (5 O) 3.22 372 403 398 423 0.04", "O 72 (In4) 3.25 1.98 -2.23 -2.04 -2.38 0.82", "O 87 (In3Ga) 3.28 2.20 3.43 3.31 3.55 0.40", "O 141 (In2Ga) 3.29 5.53 5.33 4.87 5.61 0.40", "O 85 (In2Ga2) 3.29 -4.42 -4.03 -3.92 4.18 0.95", "In 17 (6 O) 3.35 244 216 215 225 0.07", "O 155 (In3Ga) 3.41 2.21 2.17 2.05 2.32 0.38", "Ga 62 (4 O) 3.65 12.1 10.3 10.3 10.7 0.87", "O 171 (In2Ga) 3.78 5.09 5.03 4.61 5.28 0.39", "O 105 (In3Ga) 3.82 2.12 1.90 1.78 2.01 0.75", "Ga 58 (5 O) 3.90 -10.5 -8.0 -8.1 -8.3 0.81", "O 89 (In3Ga) 3.93 -2.75 -3.19 -3.02 -3.30 0.65", "O 95 (In2Ga2) 3.95 2.99 2.56 2.45 2.63 0.90", "O 103 (In3Ga) 3.99 -1.76 -2.04 -1.91 -2.13 0.51"]}, "run_times": ["r²SCAN ground state, with core levels and field gradients, in VASP, 2 runs (179 to 180 atoms): 545 to 1,001 s each on 16 vCPUs (AMD EPYC, Intel Xeon).", "LAK ground state, with core levels and field gradients, in VASP (179 atoms): 899 s on 16 vCPUs (AMD EPYC).", "HSE06 ground state, with core levels and field gradients, in VASP (179 atoms): 2,838 s on 16 vCPUs (Intel Xeon)."]}